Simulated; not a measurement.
{"formula": "Ba(NH3)2S2", "space_group": "P-1", "property": "effective masses", "method": {"name": "r²SCAN+rVV10 without spin–orbit coupling or phonons, as the bare bands' conductivity masses, averaged over each edge's carriers at 300 K", "program": "The DFT code and BoltzTraP2 26.3.1", "known_error": "In our tests against HSE06 with spin–orbit coupling, r²SCAN's mean masses were 8% off for the electrons of 12 semiconductors and 13% off for the holes of nine, which were mostly too light."}, "notes": ["The layers lie in the ab plane.", "A carrier's mass is the harmonic mean over directions.", "The distance to the next band is the least at one k-point, among the states within 0.1 eV of the edge.", "Coordinates of k are in the reciprocal axes of the conventional cell.", "The remaining notes are on the crystal's structure and ground state.", "The gap in r²SCAN+rVV10 is typically 20 to 30% too narrow, by our tests."], "values": {"electron_mass_mₑ": 0.61, "electron_masses_by_direction_mₑ": {"at 11° from a": 0.4, "at 11° from b": 0.42, "normal to the ab plane": 10}, "electron_mass_within_layers_mₑ": 0.41, "electron_density_of_states_mass_mₑ": 1.1, "effective_density_of_conduction_states_at_300_K_per_cm3": 2.8e+19, "conduction_bottom_at": "zone-boundary point k = (0, 0, 0.5)", "distance_to_the_next_conduction_band_eV": 0.1, "hole_mass_mₑ": 1.6, "hole_masses_by_direction_mₑ": {"at 2° from a": 0.81, "at 2° from b": 1.8, "at 2° from the normal to the ab plane": 20}, "hole_mass_within_layers_mₑ": 1.1, "hole_density_of_states_mass_mₑ": 4.6, "effective_density_of_valence_states_at_300_K_per_cm3": 2.5e+20, "valence_top_at": "zone-boundary point k = (0, 0.5, 0.5)", "distance_to_the_next_valence_band_eV": 0.3}, "structure": {"cell": {"a": 4.398, "b": 4.39, "c": 7.769, "alpha": 72.56, "beta": 82.13, "gamma": 89.91}, "sites": [["Ba", "1a", 0, 0, 0], ["N", "2i", 0.1934, 0.1951, 0.5955], ["H", "2i", 0.1566, 0.3377, 0.4708], ["H", "2i", 0.2446, -0.0223, 0.5812], ["H", "2i", 0.3881, 0.2828, 0.6245], ["S", "2i", 0.4533, 0.4141, 0.1437]], "relaxed_in": "r²SCAN+rVV10", "starting_structure": "a calculated one from the Alexandria database"}, "ground_state": {"method": "r²SCAN+rVV10", "program": "dft", "energy_above_hull_meV_per_atom": 12, "magnetic_order": "none"}, "run_times": {"this_property": ["r²SCAN+rVV10 single point with band energies, 5 runs (11 atoms, 72 k-points): from 4 s (bands at 267 k-points) to 14 s (bands at 201 k-points) on 16 vCPUs, summing to 47 s.", "BoltzTraP2, band interpolation and Boltzmann transport (11 atoms, 4 bands, 731 irreducible k-points): 20 s on 4 vCPUs (AMD EPYC).", "Together these used 14 vCPU-minutes."]}}